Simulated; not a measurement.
{"formula": "GaAlN2", "space_group": "Pmc2_1", "property": "elastic stiffness", "method": {"name": "r²SCAN, from the stresses under strains of about 1% with the atoms relaxed, at 0 K", "program": "dft", "known_error": "In our tests of r²SCAN on semiconductors and insulators without moments, the bulk modulus was typically 6% from the measured one (167 crystals), and the shear modulus 4%, mostly too high (57)."}, "notes": ["The constants are the independent ones, in Voigt's notation, with x along a and y in the plane of a and b.", "The first three moduli are a polycrystal's, as Hill's means of Reuss's and Voigt's bounds, and they give the sound speeds and the Debye temperature. The hydrostatic bulk modulus is a single crystal's, in the limit of zero pressure. The minimum conductivity is Cahill's estimate of what vibrations alone would carry in the same solid fully disordered, at high temperature, and isn't the crystal's.", "An elastically stable crystal can still have unstable vibrations.", "The remaining notes are on the crystal's structure and ground state.", "The gap in r²SCAN is typically 20 to 30% too narrow, by our tests."], "structure": {"cell": {"a": 3.145, "b": 5.438, "c": 5.093}, "sites": [["Ga", "2a", 0, 0.1683, 0], ["Al", "2b", 0.5, 0.3342, 0.4995], ["N", "2a", 0, 0.1734, 0.385], ["N", "2b", 0.5, 0.3404, 0.8712]], "relaxed_in": "r²SCAN", "starting_structure": "an ordered model of a disordered alloy, made by putting other elements into a structure from the Materials Project or the Crystallography Open Database and relaxing it with the learned potential PET-OMat"}, "values": {"bulk_modulus_GPa": 204, "shear_modulus_GPa": 122, "young_modulus_GPa": 306, "poisson_ratio": 0.25, "elastically_stable": true, "elastic_constants_GPa": {"C11": 386, "C12": 135, "C13": 98.3, "C22": 381, "C23": 99.4, "C33": 404, "C44": 108, "C55": 107, "C66": 123}, "density_g_per_cm3": 4.76, "hydrostatic_bulk_modulus_GPa": 204, "bulk_modulus_bounds_GPa": [204, 204], "shear_modulus_bounds_GPa": [121, 124], "universal_anisotropy_index": 0.09, "bulk_over_shear_modulus": 1.67, "young_moduli_along_x_y_z_GPa": [328, 322, 366], "linear_compressibilities_along_x_y_z_per_TPa": [1.59, 1.62, 1.69], "longitudinal_sound_speed_km_per_s": 8.79, "transverse_sound_speed_km_per_s": 5.08, "mean_sound_speed_km_per_s": 5.63, "debye_temperature_K": 757, "minimum_lattice_thermal_conductivity_W_per_m_K": 2.1}, "ground_state": {"method": "r²SCAN", "program": "dft", "energy_above_hull_meV_per_atom": 3, "magnetic_order": "none"}, "run_times": {"this_property": ["r²SCAN relaxation in a fixed cell for the elastic constants, 6 runs (8 atoms, 224 k-points): from 7 s (4 steps) to 11 s (5 steps) on 16 vCPUs (AMD EPYC), summing to 53 s."]}}